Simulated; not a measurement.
{"step": "CCH2CH2CCCH2CHC* → CCH2CH2C* + CCH2CHC*", "face": "Ir(211)", "about": "Part of a network of reactions for the thermal atomic layer deposition of Ir on itself. The slab was cut from the crystal at rev-vdW-DF2's lattice (a = 3.859 Å), and is 8.5 Å thick, with its lowest 50% of atoms held. It has (111) terraces three atoms wide, between (100) steps. In rev-vdW-DF2's tests of this slab with Cl, CO and an adatom, a finer k-mesh than the energies' moved an energy of adsorption by up to 0.008 eV (0.4%), a wider cell (where the site was the same) by 0.009 eV (0.5%), and more held layers by 0.02 eV (1.2%), where the percentages are of those energies' mean size.", "method": "Plane-wave PAW DFT in our DFT code. rev-vdW-DF2 made the structures and vibrations, from starts that learned potentials proposed, and r²SCAN+rVV10, optB88-vdW and RPBE are single points on those structures. optB88-vdW is close kin to rev-vdW-DF2, so their agreement shows little, and RPBE has no dispersion, so it binds large fragments too weakly. A star marks what is adsorbed. Each fragment is alone in its cell on a clean face, where a film that grows is crowded and rough. Energies are electronic, with no zero-point energy unless they say so. The slab is Ir72, with its lowest 36 atoms held, in a cell of 1.09 nm² by 25 Å, with a dipole correction. Its k-mesh is 2×2 shifted for structures and 3×3 shifted for energies, which are extrapolated from a Gaussian smearing of 0.2 eV. Each energy had a search for lower electronic states. rev-vdW-DF2's also tested for a magnet, and the other methods have spin only where it found one. Wavenumbers are with the slab held still, so by the reduced mass the stretch of a bond to one of its atoms is too low, by up to about half where that atom is much the lighter. Reactants and products are each at their lowest found, and apart, from runs that aren't among those timed here. Atoms count as bonded within 1.22 times the sum of their covalent radii plus 0.1 Å, and hollows of different stacking aren't told apart.", "search": "The learned potential PET-MAD began 18 scans and 40 guesses with the bonds half made, and refined the lowest, which it also tried at 24 other places. Another learned potential climbed from 32 copies of the lowest tops. DFT tried 3 of the lowest paths, and a lower one may exist. Moves between sites and conformers are taken to be faster than the step. One calculator jumped between all these structures, which is the likely cause of any warning on its trajectory's energy.", "known_errors": ["Against 15 barriers of small molecules on Ru, Rh, Ir and NiAl, derived from measurements (three are those of functionals that match molecular beams, one of them RPBE), the mean absolute error was 0.41 eV (46% of the mean size) in rev-vdW-DF2, 0.50 (55%) in r²SCAN+rVV10, 0.35 (39%) in optB88-vdW and 0.16 (18%) in RPBE. On average rev-vdW-DF2 put the 7 from the gas 0.56 eV (77%) too low, the 5 splittings on the surface 0.29 eV (31%) too low and the 3 recombinations 0.28 eV (22%) too high. In rev-vdW-DF2, 29 differences between them of over 0.2 eV (0.87 on average) were 58% off, and 86% had the right sign. So rev-vdW-DF2 missed our pass mark (0.2 eV and 25%, with differences under 50% off and 85% right in sign). RPBE met it. Trends between faces are barely tested. No measured case had a halogen, a precursor or a large ligand, or was on Mo or a silicide.", "A random 162 steps were searched again on PET-MAD alone, about three times as hard and from another seed. In rev-vdW-DF2 its top was over 0.1 eV lower (about 14% of a typical barrier) in 24, and that much higher in 11. Only 10 of the lower ones were converged saddles that lead to the products, and those were at most 0.5 eV lower.", "As a test of the program alone, VASP made r²SCAN+rVV10 single points on the same structures for 1099 steps of smaller fragments without spin. Its barriers differed from our DFT code's by a mean 0.004 eV (0.6% of their mean size), and by at most 0.03."], "outcome": "The top is a saddle that was converged on DFT's forces, with a negative curvature along its mode. DFT relaxations from its two sides gave the structures before and after it. Those could stop at 0.05 eV/Å, so either may be a shelf and no true minimum.", "top_above_the_reactants_eV": {"rev-vdW-DF2": 1.37, "r²SCAN+rVV10": 1.38, "optB88-vdW": 1.46, "RPBE": 1.69, "range": "0.32 eV, 22% of their mean size (0.09 eV without RPBE)"}, "reaction_energy_eV": {"rev-vdW-DF2": -0.3, "r²SCAN+rVV10": -0.43, "optB88-vdW": -0.28, "RPBE": 0.0, "range": "0.43 eV, 170% of their mean size (0.15 eV without RPBE)", "signs": "too near zero to tell"}, "rates": {"about": "By transition-state theory, at kT/h over the highest in free energy of the top and the two sides, with no tunnelling, diffusion or count of equivalent paths. Where two fragments meet, a constant is per site, and is to be multiplied by both coverages. The adsorbate's atoms vibrate harmonically on a rigid slab, with imaginary modes and those under 50 cm⁻¹ raised to that, which understates the entropy of what is loosely bound.", "°C": [200, 300, 400], "forward": {"rev-vdW-DF2_zero_point_change_to_the_top_eV": -0.09, "rev-vdW-DF2_prefactor_over_the_top_at_300_°C_per_s": "4.7e+12", "log10_rate_constant_per_s": {"rev-vdW-DF2": [-1.0, 1.4, 3.2], "r²SCAN+rVV10": [-1.2, 1.3, 3.0], "optB88-vdW": [-2.0, 0.6, 2.4], "RPBE": [-4.4, -1.4, 0.7], "range": [3.4, 2.8, 2.5], "range_without_RPBE": [1.0, 0.8, 0.8]}}, "backward": {"rev-vdW-DF2_zero_point_change_to_the_top_eV": -0.02, "rev-vdW-DF2_prefactor_over_the_top_at_300_°C_per_s": "5.5e+12", "log10_rate_constant_per_s": {"rev-vdW-DF2": [-4.8, -1.7, 0.5], "r²SCAN+rVV10": [-6.4, -3.1, -0.7], "optB88-vdW": [-5.6, -2.4, -0.1], "RPBE": [-5.1, -1.9, 0.3], "range": [1.6, 1.4, 1.2], "range_without_RPBE": [1.6, 1.4, 1.2]}}}, "in_rev-vdW-DF2": {"apart": {"CCH2CH2CCCH2CHC*": "C to 3 Ir; C to 1 Ir; C to 2 Ir (×3)", "CCH2CH2C*": "C to 3 Ir; C to 2 Ir", "CCH2CHC*": "C to 2 Ir; C to 1 Ir; C to 3 Ir"}, "along_the_path": {"before": {"eV_against_the_top_on_the_structures_mesh": -0.74, "parting_C7–C8_Å": 1.37, "bonded": "C to 3 Ir (×2); C to 2 Ir (×2)"}, "top": {"eV_against_the_top_on_the_structures_mesh": 0.0, "parting_C7–C8_Å": 1.83, "bonded": "C to 3 Ir (×3); C to 1 Ir; C to 2 Ir"}, "after": {"eV_against_the_top_on_the_structures_mesh": -0.4, "parting_C7–C8_Å": 2.47, "bonded": "C to 3 Ir (×3); C to 1 Ir; C to 2 Ir"}}, "at_the_top": {"bonds_to_the_slab_Å": {"C1–Ir(s)": [1.96, 2.01, 2.15], "C2–Ir(s)": [2.39], "C7–Ir(s)": [2.05, 2.12, 2.14], "C8–Ir(s)": [1.96, 1.98], "C15–Ir(s)": [2.02, 2.03, 2.04]}, "own_bonds_Å": {"C1–C2": 1.41, "C2–C4": 1.53, "C4–C7": 1.53, "C7–C8": 1.83, "C8–C9": 1.5, "C9–C12": 1.56, "C12–C15": 1.5}, "bader_charge_e": -0.95, "bader_charges_e": {"C1": -0.4, "C2": -0.05, "C4": 0.07, "C7": -0.34, "C8": -0.27, "C9": 0.06, "C12": 0.06, "C15": -0.35}, "work_function_eV": {"clean": 5.53, "with_it": 4.49}, "d_band_centre_of_the_bonded_atoms_when_clean_eV": -2.13, "largest_move_of_a_slab_atom_Å": 0.23, "wavenumbers_cm-1": "344i 160 175 223 250 276 295 357 399 415 447 462 475 497 542 575 653 691 785 818 871 886 901 944 1014 1061 1088 1102 1122 1147 1149 1208 1264 1274 1345 1378 1384 1397 2877 2903 2919 2949 2966 2969 3047", "structure_Å": "C1 0.00 0.00 1.09; C2 -1.13 -0.54 1.74; H3 -1.08 -1.49 2.29; C4 -2.17 0.50 2.17; H5 -3.17 0.07 2.28; H6 -1.87 0.91 3.15; C7 -2.15 1.58 1.09; C8 -1.16 3.12 1.22; C9 -0.50 4.08 2.16; H10 -0.87 3.91 3.18; H11 0.59 3.90 2.16; C12 -0.79 5.56 1.78; H13 -0.22 6.21 2.47; H14 -1.87 5.76 1.94; C15 -0.46 5.94 0.36; Ir(s) -0.91 -0.97 -0.60; Ir(s) -0.36 1.71 0.09; Ir(s) 1.68 -0.15 0.08; Ir(s) -3.03 0.77 -0.69; Ir(s) -2.76 3.37 0.12; Ir(s) -1.23 5.08 -1.31; Ir(s) -0.84 7.68 -0.62; Ir(s) 1.32 5.96 -0.60"}}, "run_times": ["a search for a fragment's poses with the learned potential PET-MAD (87 atoms): 621 s on 16 vCPUs (AMD EPYC).", "a search for a step's saddles with the learned potential PET-MAD (87 atoms): 768 s on 16 vCPUs (Intel Xeon).", "rev-vdW-DF2 search for a saddle and its ends in our DFT code, with the learned potential PET-MAD choosing the steps (87 atoms): 1,058 s on 16 vCPUs (Intel Xeon).", "rev-vdW-DF2 relaxation of a slab in our DFT code (72 atoms): 37 s on 16 vCPUs (AMD EPYC).", "rev-vdW-DF2 single point on a slab in our DFT code, with a search for lower electronic states, 3 runs (72 to 87 atoms): 23 to 473 s each on 16 vCPUs (AMD EPYC).", "r²SCAN+rVV10 single point on a slab in our DFT code, with a search for lower electronic states, 2 runs (72 to 87 atoms): 120 to 181 s each on 16 vCPUs (AMD EPYC).", "optB88-vdW single point on a slab in our DFT code, with a search for lower electronic states, 2 runs (72 to 87 atoms): 48 to 88 s each on 16 vCPUs (AMD EPYC, Intel Xeon).", "RPBE single point on a slab in our DFT code, with a search for lower electronic states, 2 runs (72 to 87 atoms): 37 to 44 s each on 16 vCPUs (AMD EPYC).", "searches for saddles and their ends with a learned potential, and not DFT (87 atoms): 18 s on one shared H100.", "rev-vdW-DF2 force constants of an adsorbate by finite differences in our DFT code, 3 runs (87 atoms): 532 to 603 s each on 16 vCPUs (AMD EPYC)."]}